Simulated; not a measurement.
{"material": "amorphous Al₇₇Hf₁₇Sr₆ oxynitride with 7% N", "nominal_atomic_percent": {"Al": 30.77, "Hf": 6.79, "N": 4.2, "O": 55.84, "Sr": 2.4}, "how_its_cells_were_made": "The learned potential PET-MAD-S 1.6 cooled 6 melts of about 99 atoms (starting temperature 3200 to 3700 K) at 71 to 82 K/ps, with its pressure corrected to DFT's, to 45% of their starting temperature, and then to 300 K in a few ps. VASP, in r²SCAN+rVV10 without spin, then relaxed each glass's atoms and volume at 0 K. Springs kept the hot anions from pairing. So fast a quench leaves more disorder than a real glass has, and the composition may really crystallise or unmix.", "cell": "Number 4 of 6. One cell's values scatter about the glass's.", "atoms_in_the_cell": {"Al": 31, "Hf": 7, "N": 5, "O": 55, "Sr": 2}, "structure": {"method": "A learned potential's quench, last relaxed in r²SCAN+rVV10 by our DFT code.", "cubic_cell_side_angstrom": 10.382, "positions_angstrom": {"Al": [[8.3, 1.37, 3.02], [0.57, 1.05, 4.19], [7.39, 7.16, 1.98], [1.64, 1.32, 7.0], [4.58, 5.69, 1.11], [4.58, 1.15, 7.21], [0.23, 3.14, 2.08], [6.44, 1.08, 5.0], [8.06, 4.68, 8.07], [4.75, 8.66, 0.93], [2.81, 1.7, 1.84], [6.27, 10.1, 9.01], [6.49, 7.05, 9.48], [9.22, 5.22, 0.42], [10.11, 5.91, 3.3], [4.64, 8.18, 7.25], [2.37, 4.56, 0.35], [3.45, 0.14, 9.39], [7.0, 3.9, 1.76], [0.09, 3.41, 8.19], [5.27, 3.16, 9.56], [7.61, 8.65, 6.67], [5.69, 3.95, 6.66], [3.69, 5.95, 7.98], [3.3, 0.16, 4.58], [0.74, 5.86, 8.79], [5.37, 5.32, 3.88], [6.03, 0.99, 1.57], [7.91, 6.08, 5.25], [9.26, 3.35, 5.16], [0.83, 0.77, 9.94]], "Hf": [[2.47, 7.55, 3.2], [9.56, 9.08, 1.89], [8.49, 1.89, 10.28], [1.79, 7.67, 0.19], [8.71, 0.97, 7.1], [5.51, 8.35, 4.07], [9.24, 8.19, 9.18]], "N": [[1.08, 8.41, 1.96], [5.74, 7.1, 0.8], [7.52, 0.99, 8.74], [2.81, 6.24, 1.38], [4.71, 9.88, 7.99]], "O": [[6.94, 8.73, 2.84], [5.97, 8.04, 6.07], [7.75, 5.43, 1.35], [5.12, 6.87, 8.44], [0.73, 7.67, 8.47], [2.4, 0.82, 0.37], [5.82, 2.07, 6.37], [2.46, 5.99, 9.22], [9.14, 4.99, 4.53], [7.11, 8.55, 8.57], [8.65, 7.45, 5.95], [2.21, 1.06, 3.46], [6.39, 3.87, 8.42], [8.81, 3.86, 9.68], [2.48, 9.01, 4.66], [10.37, 1.79, 0.9], [1.2, 6.29, 4.19], [0.4, 0.66, 5.9], [3.37, 8.83, 10.18], [7.94, 0.56, 1.36], [0.22, 2.8, 3.95], [8.47, 2.98, 2.21], [5.61, 10.1, 0.3], [10.28, 4.85, 1.88], [7.41, 10.26, 5.94], [10.26, 9.62, 10.27], [9.68, 0.23, 3.3], [5.02, 10.28, 4.75], [8.23, 1.96, 4.84], [4.46, 1.59, 1.91], [8.26, 8.11, 0.6], [1.01, 4.13, 9.63], [4.33, 1.82, 8.89], [4.23, 6.64, 3.97], [6.47, 2.66, 0.53], [7.21, 5.0, 6.44], [9.05, 3.07, 6.94], [2.04, 3.31, 1.72], [3.16, 1.18, 6.09], [5.08, 4.08, 4.97], [10.11, 1.66, 8.76], [9.98, 5.14, 7.7], [1.37, 3.02, 7.02], [6.79, 6.37, 3.9], [3.2, 7.23, 6.84], [9.22, 9.4, 7.52], [7.98, 6.23, 9.04], [10.29, 6.51, 10.29], [1.9, 0.33, 8.43], [6.56, 1.28, 3.25], [4.13, 8.82, 2.56], [5.46, 4.62, 2.28], [4.18, 4.33, 10.36], [4.07, 4.43, 7.29], [9.1, 7.28, 2.85]], "Sr": [[2.62, 4.26, 5.31], [0.76, 8.21, 6.18]]}}, "density": {"method": "The volume that VASP's r²SCAN+rVV10 gave after the learned potential's quench.", "known_error": "It was 4% from the measured density (root mean square) in 45 oxide glasses and dense films.", "g_per_cm3": 4.76}, "thermal_conductivity": {"method": "Calculated by the harmonic theory of Allen and Feldman, in r²SCAN+rVV10 without spin, by our plane-wave PAW DFT code. That relaxed the cell's atoms again at its volume, to 0.003 eV/Å, and found its force constants by perturbation theory, at 500 eV and Γ. They were interpolated to 4×4×4 wavevectors, with the long-ranged forces of the Born charges. A mode's diffusivity sums its couplings to the others by the heat flux, and we gave that sum's delta function a Gaussian's standard deviation of 1.5 meV, which is four spacings of the lower half of the modes. The modes have Bose–Einstein statistics, and the structure is frozen at every temperature. Anharmonicity, the long free paths of sound waves, any electrons' heat and a film's interfaces are left out.", "known_error": "It usually reads low, and it failed its check on films. For about 55 bulk oxide glasses at room temperature, it gave a median 0.8 of the measured value, and 0.65 to 1.1 for eight in ten. About a quarter of those were measured as diffusivities, which we multiplied by our own heat capacities. For 19 oxide and nitride films the median was 0.8 too, but that range was 0.5 to 1.6, and it predicted the changes between one laboratory's films no better than assuming none. In–Zn and In–Ga–Zn oxides read 0.45 to 0.75, and no oxide of Hf or Zr could be checked. Other temperatures are nearly unchecked, and the cold values can be much lower still, as Si₃N₄'s was at 100 K.", "at_300_k_w_per_m_k": 1.05, "along_x_y_and_z_at_300_k_w_per_m_k": [1.1, 0.961, 1.1], "by_temperature_w_per_m_k": {"100 K": 0.391, "150 K": 0.622, "200 K": 0.807, "250 K": 0.949, "300 K": 1.05, "400 K": 1.19, "500 K": 1.27, "600 K": 1.32}}, "dielectric_response": {"method": "Perturbation theory in r²SCAN+rVV10 by our DFT code, on a shifted 2×2×2 mesh, with the ions' part from the harmonic modes at Γ. One soft mode can dominate that part in a cell.", "known_error": "These weren't themselves checked against measurements. In 356 oxide cells both constants were a median 2% above those of a method in VASP, whose static constant erred by about 25% against measured oxides. That one was 1.6 to 1.8 times too high for five of nine films with much La or Zr, and only 0.4 to 0.6 of the four highest measured constants, those of Nb₂O₅, SrTa₂O₆, LaLuO₃ and a bismuth borate.", "electronic_dielectric_constant": 3.32, "static_dielectric_constant": 11.5, "mean_born_charges_e": {"Al": 2.8, "Hf": 4.39, "N": -2.45, "O": -2.01, "Sr": 2.61}}, "run_times": ["r²SCAN+rVV10 relaxation, perturbation theory with a field and Allen–Feldman sums in our DFT code (100 atoms): 442 s on 16 vCPUs (AMD EPYC)."]}